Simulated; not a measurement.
{"material": "A free film of antipolar orthorhombic (Pbca) ZrO2 with (100) faces, 12 layers of cations thick, at its crystal's own lattice, bare", "series": ["A free film of ZrO2 with faces that come from the fluorite cube's {100}, 12 layers of cations thick, at its crystal's own lattice, bare. What changes is the phase and its face.", "A free film of antipolar orthorhombic (Pbca) ZrO2 with (100) faces, at its crystal's own lattice, bare. What changes is the thickness.", "A free film of a compound in the phase antipolar orthorhombic (Pbca) with (100) faces, 12 layers of cations thick, at its crystal's own lattice, bare. What changes is the compound."], "method": "Plane-wave PAW DFT in VASP 6.6.1, with static nuclei and a 600 eV cutoff, on a neutral periodic film of Zr24O48 with 14 Å of vacuum and a dipole correction. It was cut from the crystal's r²SCAN+rVV10 structure (indexed on a cell of 10.068, 5.263 and 5.085 Å at 90.0°, 90.0° and 90.0°), with a face of 5.085 × 5.263 Å at 90.0°. Energies are on a 2×2 k-mesh that is shifted off Γ. Levels are on a 2×2 one with Γ, which can miss a band's edge, and so are HSE06's energies, as differences from r²SCAN+rVV10's. One-shot HSE06 is HSE06's energy and levels on r²SCAN+rVV10's orbitals, without self-consistency. There is no vibrational energy, substrate or electrode. The learned potential PET-MAD, with an electrostatic term of ours, relaxed 154 arrangements of a face on 1 cut between the layers of cations, with the inside held, and then 22 whole films. It also relaxed 23 starts made from the forms that like films take at another thickness or strain, in a smaller cell or in a like compound. With steps from PET-MAD, r²SCAN+rVV10 relaxed 2 structures, and this is the lowest that keeps the phase. The others ended +0.13 eV from it. No larger cell was searched, and no other phase unless this film or a like one fell into it. Every atom was free, with no symmetry. The other functionals' values are single points on that structure and on its crystal's. By our own marks, a film keeps its phase if at most a twentieth of its middle layers' bonds break, as few are new, and as vectors they lie within 0.35 Å of the crystal's on average. A bond that moves by over 1.2 Å counts as broken.", "known_errors": ["r²SCAN+rVV10's bare surface energies, as means over Wulff shapes, against 17 measured on oxides, nearly all by calorimetry on powders: 28% off on average (our mark is 25%), and 7 are too large in size; the changes between them are 79% off (mark 50%), and 37 of 49 go the right way. This missed our marks. The measurements disagree too: monoclinic ZrO2 has 3.45 J/m² by its heat of solution (Radha et al., 2009), and 1.93 by that of adsorbing water (Drazin and Castro, 2015).", "r²SCAN+rVV10's shifts of the outer atoms, against 18 from diffraction on TiO2, Al2O3, MgO and ZnO: 64% off on average (our mark is 40%), and 12 are too large in size; 16 of 18 have the right sign. This missed our marks.", "The crystals' ionisation energies in HSE06, one-shot or self-consistent, against 9 from photoemission on oxides and GaN: 7% off on average (our mark is 10%), and 3 are too large in size; the changes between them are 71% off (mark 50%), and 24 of 27 go the right way. This missed our marks.", "A search with twice the effort, from another seed, found a lower form, by over 0.02 J/m², in 0 of 40 bare films that keep their phase. The largest gain was 0.00 J/m², or 0% of their mean surface energy.", "The records give the forms so found, but a film with no such start may have missed as much.", "In PBEsol, Quantum ESPRESSO's energies for each area differ from VASP's by 1.1% on average, in 82 of our bare films.", "On average over the 319 of our bare ZrO2 films that had both, one-shot HSE06 differs from self-consistent HSE06 by 0.2% in the energy for each area, +0.05 eV (+0.6%) in the ionisation energy and +0.12 eV (+2.4%) in the gap."], "thickness_at_the_crystal's_density_nm": 3.02, "r²SCAN+rVV10_phase": "Of the 68 bonds that its middle has as cut, it has broken 0, and it has made 0 new. As vectors they lie 0.00 Å from the crystal's. The coordination there is 6.8. So it keeps its phase.", "energies": {"about": "The film's energy over that of its crystal, for the area of its two faces, so it's their mean.", "surface_energy_J_per_m2": {"r²SCAN+rVV10": 2.118, "r²SCAN": 1.878, "PBEsol": 1.723, "LDA": 1.943, "one-shot HSE06": 1.752, "spread_as_percent_of_the_main_value": 19}, "the_compound's_usual_phase": "monoclinic (P2₁/c)", "the_film's_energy_over_that_phase's_crystal_meV_per_cation": {"r²SCAN+rVV10": 315.8, "r²SCAN": 301.1, "PBEsol": 280.9, "LDA": 296.9, "one-shot HSE06": 298.4}, "its_own_crystal's_part_of_that_meV_per_cation": {"r²SCAN+rVV10": 21.0, "r²SCAN": 39.8, "PBEsol": 41.0, "LDA": 26.4, "one-shot HSE06": 54.5}}, "r²SCAN+rVV10_stress": {"about": "The film's stress beyond its crystal's, as the mean of its two faces. It's positive where a face would shrink, and x is along the cell's first axis.", "surface_stress_N_per_m": {"xx": -2.45, "yy": 0.55, "xy": 0.0}}, "levels_eV": {"the_top's_vacuum_over_the_bottom's": {"r²SCAN+rVV10": 0.01, "r²SCAN": 0.01, "PBEsol": 0.01, "LDA": 0.01}, "about_the_edges": "Against the vacuum beside each face. The film's own edges are its last filled and first empty levels, wherever in the film they lie. The crystal's edges are those of the bulk, placed by the mean potential at the middle layers' cations, so they leave out surface states and confinement.", "the_film's_own_edges": {"r²SCAN+rVV10": {"top": {"ionisation_energy": 7.39, "electron_affinity": 3.35}, "bottom": {"ionisation_energy": 7.38, "electron_affinity": 3.34}, "gap": 4.04}, "one-shot HSE06": {"top": {"ionisation_energy": 8.13, "electron_affinity": 2.88}, "bottom": {"ionisation_energy": 8.13, "electron_affinity": 2.88}, "gap": 5.25}}, "the_crystal's_edges": {"r²SCAN+rVV10": {"top": {"ionisation_energy": 7.72, "electron_affinity": 3.37}, "bottom": {"ionisation_energy": 7.71, "electron_affinity": 3.36}, "gap": 4.35}, "one-shot HSE06": {"top": {"ionisation_energy": 8.47, "electron_affinity": 2.9}, "bottom": {"ionisation_energy": 8.47, "electron_affinity": 2.89}, "gap": 5.57}}}, "r²SCAN+rVV10_structure": {"about": "Coordinations are Hoppe's effective ones, with their weighted bond lengths. An anion's charge is Bader's, with its hydrogens'. A face's anions are those down to 1.2 Å under its outer layer of cations.", "space_group_within_0.05_A": "Pca2_1", "its_cut_leaves_two_like_faces": true, "the_crystal": {"coordination": 6.8, "bond_A": 2.151, "bader_charge_e": 2.68, "anions": ["8 O on 3 cations at 2.12 Å, -1.33 e", "8 O on 4 cations at 2.19 Å, -1.35 e"]}, "layers_of_cations_from_the_top": {"coordination": [5.4, 6.8, 6.9, 6.8, 6.8, 6.8, 6.8, 6.8, 6.8, 6.9, 6.8, 5.4], "bond_A": [2.088, 2.146, 2.153, 2.15, 2.15, 2.15, 2.15, 2.15, 2.15, 2.153, 2.146, 2.088], "bader_charge_e": [2.58, 2.67, 2.68, 2.68, 2.68, 2.68, 2.68, 2.68, 2.68, 2.68, 2.67, 2.58]}, "spacings_between_them_A": [2.273, 2.714, 2.321, 2.708, 2.323, 2.709, 2.323, 2.708, 2.322, 2.714, 2.273], "their_changes_from_the_crystal's_percent": [-2.2, 0.2, -0.1, -0.1, -0.1, 0.0, -0.1, -0.1, -0.1, 0.2, -2.2], "each_face's_anions_and_any_foreign_ones_inside": {"top": ["2 O on 2 cations at 1.99 Å, -1.23 e", "2 O on 4 cations at 2.23 Å, -1.37 e"], "bottom": ["2 O on 2 cations at 1.99 Å, -1.23 e", "2 O on 4 cations at 2.23 Å, -1.37 e"]}, "cell_A": [[5.085, 0.0, 0.0], [0.0, 5.263, 0.0], [0.0, 0.0, 43.4]], "fractional_positions": {"O": "0.4071 0.1577 0.8384; 0.9069 0.3460 0.8384; 0.4909 0.7317 0.7964; 0.9909 0.7718 0.7964; 0.0025 0.2490 0.7825; 0.5025 0.2544 0.7825; 0.1234 0.6272 0.7413; 0.6233 0.8761 0.7413; 0.6281 0.3788 0.7223; 0.1281 0.1245 0.7223; 0.9949 0.7394 0.6792; 0.4949 0.7637 0.6792; 0.4989 0.2408 0.6685; 0.9989 0.2623 0.6685; 0.8666 0.8770 0.6253; 0.3666 0.6258 0.6253; 0.3666 0.1256 0.6066; 0.8666 0.3771 0.6065; 0.9994 0.7626 0.5632; 0.4994 0.7399 0.5632; 0.4949 0.2626 0.5527; 0.9949 0.2399 0.5527; 0.1276 0.6255 0.5094; 0.6276 0.8769 0.5094; 0.6276 0.3769 0.4906; 0.1276 0.1255 0.4906; 0.9948 0.7398 0.4473; 0.4948 0.7625 0.4473; 0.4994 0.2399 0.4368; 0.9994 0.2626 0.4368; 0.8664 0.8770 0.3935; 0.3665 0.6255 0.3935; 0.3665 0.1257 0.3747; 0.8665 0.3769 0.3747; 0.9987 0.7621 0.3314; 0.4987 0.7407 0.3314; 0.4947 0.2635 0.3208; 0.9947 0.2393 0.3208; 0.1278 0.6243 0.2777; 0.6278 0.8786 0.2777; 0.6230 0.3759 0.2587; 0.1231 0.1270 0.2587; 0.5021 0.7542 0.2175; 0.0021 0.7488 0.2175; 0.9905 0.2716 0.2036; 0.4905 0.2315 0.2035; 0.9064 0.8459 0.1616; 0.4064 0.6573 0.1616", "Zr": "0.7335 0.0666 0.8155; 0.2335 0.4368 0.8155; 0.2469 0.9582 0.7631; 0.7470 0.5453 0.7631; 0.2506 0.4656 0.7006; 0.7506 0.0377 0.7006; 0.2434 0.9669 0.6471; 0.7435 0.5359 0.6471; 0.2436 0.4672 0.5847; 0.7435 0.0352 0.5847; 0.7507 0.5351 0.5312; 0.2507 0.9673 0.5312; 0.2507 0.4672 0.4688; 0.7507 0.0351 0.4688; 0.7434 0.5351 0.4153; 0.2434 0.9672 0.4153; 0.7433 0.0357 0.3529; 0.2433 0.4668 0.3529; 0.7503 0.5376 0.2994; 0.2503 0.9654 0.2994; 0.7466 0.0451 0.2368; 0.2466 0.4580 0.2368; 0.2331 0.9367 0.1845; 0.7331 0.5664 0.1845"}}, "notes_on_the_results": {"doubts": ["A triplet of the film was tried, and didn't converge."]}, "run_times": ["a crystal's r²SCAN+rVV10 relaxation in VASP, with steps from PET-MAD, 2 runs (12 to 24 atoms): 274 to 554 s each on 16 vCPUs (AMD EPYC).", "a search of the faces with the learned potential PET-MAD, 2 runs (72 atoms): 153 to 367 s each on 16 vCPUs (AMD EPYC, Intel Xeon).", "a film's r²SCAN+rVV10 relaxation in VASP, with steps from PET-MAD, 2 runs (72 atoms): 705 to 1,131 s each on 32 vCPUs (AMD EPYC, Intel Xeon).", "relaxations with the learned potential PET-MAD, 4 runs (72 atoms): 46 to 68 s each on 8 vCPUs (AMD EPYC, Intel Xeon).", "a film's single points in VASP, in r²SCAN+rVV10, r²SCAN, PBEsol and the LDA, with Bader's charges by critic2 (72 atoms): 1,496 s on 32 vCPUs (AMD EPYC).", "a film's single point in VASP, as a triplet, with no result: 10,507 s on 32 vCPUs (Intel Xeon).", "a film's one-shot HSE06 single point in VASP, after one in r²SCAN+rVV10 (72 atoms): 2,084 s on 16 vCPUs (AMD EPYC).", "a crystal's single points in VASP, in r²SCAN+rVV10, r²SCAN, PBEsol and the LDA, with Bader's charges by critic2 (24 atoms): 333 s on 8 vCPUs (AMD EPYC).", "a crystal's one-shot HSE06 single point in VASP, after one in r²SCAN+rVV10, 2 runs (24 atoms): 216 to 330 s each on 16 vCPUs (AMD EPYC).", "a crystal's single points in VASP, in r²SCAN+rVV10, r²SCAN, PBEsol and the LDA, with Bader's charges by critic2, 2 runs (12 to 24 atoms): 179 to 523 s each on 16 vCPUs (AMD EPYC).", "a crystal's one-shot HSE06 single point in VASP, after one in r²SCAN+rVV10 (12 atoms): 197 s on 8 vCPUs (AMD EPYC)."]}